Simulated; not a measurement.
{"formula": "Rb4CaPu3O12", "space_group": "Im-3m", "property": "refractive index and optical absorption", "method": {"name": "r²SCAN by independent particles, moved to HSE06's gap, without excitons, local fields, phonons or spin–orbit coupling", "program": "dft", "known_error": "In our test on PbTe, whose gap spin–orbit coupling nearly closes, this method falsely made it a solar cell of 28% efficiency."}, "notes": ["Spin–orbit coupling, which is left out, splits a partly filled f shell, and may change the gap and this spectrum markedly.", "The onsets share the error of HSE06's gap. We have no test on such magnets, and in our tests on four magnetic dioxides of actinides HSE06 missed the measured gap by 0.3 eV on average.", "Coordinates of k are in the reciprocal axes of the conventional cell.", "The remaining notes are on the crystal's structure and ground state.", "A partly filled 5f shell has several states in r²SCAN, and a calculation can end in one that is up to 0.1 eV per atom above the lowest, with another gap and another ranking of the magnetic orders.", "r²SCAN puts the filled 5f levels of plutonium too high and the empty ones too low, so the real gap may be much wider than r²SCAN's, as it was by 1.5 to 2 eV in our tests of three dioxides.", "The ground state's two gaps alone don't show whether spin–orbit coupling has inverted the bands.", "With spin–orbit coupling a gap in r²SCAN is usually too narrow, unless the bands are inverted, so it needn't be nearer the real one than the gap without.", "r²SCAN can choose the wrong magnetic order, or give one to a crystal that really has none."], "caution": "Some of these results are doubtful; see the notes after them.", "values": {"refractive_index_at_long_wavelengths": 2.27, "electronic_permittivity": 5.17, "refractive_index_at_589_nm": 2.83, "abbe_number": null, "onset_of_direct_absorption_at_1_per_μm_eV": 2.24, "onset_above_band_gap_eV": 0.22, "onset_of_direct_absorption_at_10_per_μm_eV": 2.26, "direct_absorption_at_589_nm_per_μm": 0, "efficiency_of_an_ideal_solar_cell_0.5_μm_thick_by_direct_absorption_percent": 15.2}, "structure": {"cell": {"a": 8.595}, "sites": [["Rb", "8c", 0.25, 0.25, 0.25], ["Ca", "2a", 0, 0, 0], ["Pu", "6b", 0, 0.5, 0.5], ["O", "12d", 0.25, 0, 0.5], ["O", "12e", 0.277, 0, 0]], "relaxed_in": "r²SCAN", "starting_structure": "a calculated one from the Alexandria database"}, "ground_state": {"method": "r²SCAN", "program": "dft", "energy_above_hull_meV_per_atom": 0, "magnetic_order": "ferromagnetic"}, "notes_on_the_results": {"notes": ["Spin–orbit coupling takes much of r²SCAN's gap, so this spectrum, which lacks it, may be far from the real one.", "Every transition is moved up by 1.67 eV, which makes the least direct gap 2.24 eV, as in HSE06. The band gap in HSE06 is 2.02 eV, and without phonons nothing is absorbed between the two. The calculated cell is nearly 4 copies of a smaller one, whose bands it folds together, so the least direct gap here may be an indirect gap of that smaller cell.", "The transition across r²SCAN's least direct gap, at a point near k = (0.5, 0.5, 0.29) in this cell's folded zone, is weak: its Kane energy 2|p|²/m is 0.07 eV, as a mean over polarisations. The first transition at that point whose mean Kane energy is 1 eV or more lies 2.87 eV higher. But absorption is strong just above that gap, so the transition across the least direct gap doesn't describe the edge.", "Up to 9 eV, the mean ε₂, smoothed by 0.1 eV, has 7 peaks, of which the lowest in energy and the most prominent are 6.6 at 2.5 eV, 2.1 at 3.9 eV, 4.8 at 6.9 eV and 3.6 at 7.8 eV.", "The index doesn't rise from 656 nm to 486, where it is 2.59 and 2.37, so it has no Abbe number.", "Sunlight (AM1.5G) offers 14.2 mA/cm² above the band gap of 2.02 eV, of which a film 500 nm thick on a mirror, with no reflection at its front, absorbs 9.7 by direct transitions. With only the radiative loss of a perfect absorber with that gap, a film's efficiency would be 15.2%. That is as uncertain as the absorption near the edge.", "The shift exceeds the gap that it corrects, so the strength of the absorption near the edge is uncertain. Where that absorption is strong, the index is uncertain too, even at long wavelengths. In a magnet one shift for all transitions is crude, and those within an ion's own shell, which colour many such crystals, are missing. With Pu, spin–orbit coupling could lower the edge by anything from almost nothing to about 1.2 eV, and no value from this spectrum is corrected for that. If p, d or f levels of Pu form a band edge, spin–orbit coupling mixes them, which can brighten a weak or forbidden transition, though not one that parity forbids. r²SCAN misplaces the f levels of Pu, so the transitions from or to them are unreliable.", "The remaining notes are on the crystal's structure and ground state.", "The ground state's moments on plutonium are the spins alone, without the orbital moments that spin–orbit coupling brings. The real moments on plutonium, and their order, may be quite different, or they may vanish."]}, "run_times": {"this_property": ["HSE06 single point with band energies, 2 runs (20 atoms, 3×3×3 k-mesh, bands at 5 k-points, spin-polarised): 3.3 to 3.9 min each on 16 vCPUs (Intel Xeon).", "PBEsol+U single point, 2 runs (20 atoms, 2×2×2 k-mesh, spin-polarised): 11 to 24 s each on 4 vCPUs (Intel Xeon).", "PBEsol+U search for the lowest filling of the orbitals (20 atoms, 2×2×2 k-mesh, spin-polarised, light settings): 1.8 min on 4 vCPUs (AMD EPYC).", "r²SCAN single point with independent-particle optics, 2 runs (20 atoms, 256 k-points, spin-polarised): 32 s (1 k-point for the optics, 68 empty bands) and 9.2 min (107 empty bands, k·p interpolation between the k-points) on 16 vCPUs (Intel Xeon).", "Together these used 4.7 vCPU-hours."]}}